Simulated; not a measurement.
{"formula": "Eu5Ta4O15", "space_group": "P-3m1", "property": "magnetic ground state among collinear orders", "method": {"name": "r²SCAN", "program": "dft", "known_error": "On compounds whose moments are Eu's in our tests, it told rightly whether a magnet has a net moment or is an antiferromagnet in 40 of 65, gave a net moment to 25 of the 51 antiferromagnets, and gave moments to all 6 that have no magnetic order. Its competing phases and elements may have used any of our builds. Put on one zero, their energies agreed within 0.13 meV per atom in nine of ten, but about one magnetic run in fifty ended in another state."}, "notes": ["The moments are spins alone, and a site's is that within a sphere whose radius is about 0.4 of its atom's shortest bond.", "A label such as Eu1 counts that element's sites, in the structure's order.", "The values with spin–orbit coupling rest on a further run, with no atom moved and the spins started along c. All the others leave it out.", "The polarisation is averaged over about 0.1 eV.", "A real form can lie above another if it is made at high pressure or temperature. DFT can also misrank two forms, as r²SCAN puts rutile above anatase, and hcp Co above bcc.", "r²SCAN can make the volume of a compound of divalent Eu 5% too small.", "r²SCAN can choose the wrong magnetic order in a metal."], "caution": "Some of these results are doubtful; see the notes after them.", "values": {"magnetic_order": "ferrimagnetic", "kind_of_order_is_decided_in_this_method": false, "net_moment_μB_per_formula_unit": 7.0, "magnetisation_T": 0.26, "site_moments_μB": {"Eu1": 6.78, "Eu2": -6.68, "Eu3": 6.7}, "spin_polarisation_at_fermi_level_percent": 73, "with_spin_orbit": {"sizes_of_spin_moments_μB": {"Eu": 6.67}, "net_spin_moment_μB_per_formula_unit": 6.95}, "without_it_on_the_same_k_points": {"sizes_of_spin_moments_μB": {"Eu": 6.71}, "net_spin_moment_μB_per_formula_unit": 6.99}, "list_of_orders": [{"order": "the ground state's order (spins opposed in none of the Eu3–Eu3 pairs at 3.52 Å, all of the Eu2–Eu3 pairs at 3.82 Å, all of the Eu1–Eu2 pairs at 4.16 Å, none of the Eu1–Eu3 pairs at 6.02 Å and none of the Eu2–Eu2 pairs at 6.11 Å)", "energy_meV_per_magnetic_atom": -0.8}, {"order": "spins opposed in none of the Eu3–Eu3 pairs at 3.52 Å, all of the Eu2–Eu3 pairs at 3.82 Å, none of the Eu1–Eu2 pairs at 4.16 Å, all of the Eu1–Eu3 pairs at 6.02 Å and none of the Eu2–Eu2 pairs at 6.11 Å", "energy_meV_per_magnetic_atom": -0.5}, {"order": "parallel spins", "energy_meV_per_magnetic_atom": 0}]}, "structure": {"cell": {"a": 5.638, "c": 11.475}, "sites": [["Eu", "1a", 0, 0, 0], ["Eu", "2d", "1/3", "2/3", 0.2255], ["Eu", "2d", "1/3", "2/3", 0.5587], ["Ta", "2c", 0, 0, 0.3174], ["Ta", "2d", "1/3", "2/3", 0.896], ["O", "3e", 0.5, 0, 0], ["O", "6i", 0.164, 0.836, 0.8055], ["O", "6i", 0.1701, 0.8299, 0.3928]], "relaxed_in": "r²SCAN", "starting_structure": "a calculated one from the Materials Project"}, "ground_state": {"method": "r²SCAN", "program": "dft", "energy_above_hull_meV_per_atom": 25}, "notes_on_the_results": {"notes": ["By their coarse meshes of k-points, the list's energies can be several meV off.", "The crystal lies 25 meV per atom above another structure of this formula, one built by analogy with a form of Sr₅Ta₄O₁₅, in space group P-3c1.", "The magnetic order is undecided, since the lowest states are too close to rank with confidence. One of them has a net moment of 35.0 μB per formula unit, and the values are for another. Spins are parallel out to 3.52 Å, and opposed in all of the Eu2–Eu3 pairs at 3.82 Å and in all at 4.09 Å. The pairs that O bridges at over 140° are Eu–O–Eu at 5.64 to 6.11 Å (158 to 180°), all parallel.", "This is the lowest state found from 20 collinear starts. The list's distances and energies, per Eu, are from rougher runs with fewer k-points, on the structure relaxed from parallel spins. With the full k-points, and relaxed only where that promised a gain, this state lies 0.7 meV per Eu below parallel spins. Relaxing this order promised next to no gain, so its structure is the one to which the parallel start relaxed. The list leaves out further states, from +0.2 up.", "The minority spin has a gap of 0.17 eV, with the Fermi level within 0.05 eV of its upper edge. r²SCAN puts europium's filled 4f states too high, which often closes a gap, and then makes its magnetic order and spin polarisation unreliable. In that functional the crystal's electrons nearly fill whole bands, so the real one may well be a semiconductor.", "Spin–orbit coupling takes the ground state's density of states at the Fermi level from 0.23 to 0.00 per eV per atom."]}}